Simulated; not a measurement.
{"material": "amorphous SiO₂/largely crystalline HfO₂ with an oxide layer of 50% Gd and 50% Sm, at 3.6×10¹⁴ cations/cm²", "family": "thinner and thicker dipole layers between amorphous silica and largely crystalline hafnia", "design": {"dopant": "Sm", "codopant": "Gd", "share": 50, "cations": 4}, "added_cations_1e14_per_cm2": {"Gd": 1.81, "Sm": 1.81}, "method": "Learned potentials made this structure. NEP89 quenched the two films, and PET-MAD relaxed them, and then, with every mass set to 25 u, melted the middle of the stack at 5000 K, held it at 3200 K for 4.5 ps, cooled it to 1400 K in 9 ps and then to 100 K, and relaxed it. r²SCAN in VASP at 420 eV (PAW, Γ point, dipole correction) then relaxed it for up to 12 steps, towards 0.12 eV/Å. Atoms tagged 0 stayed where the potentials put them, and those tagged 2 moved as one body. A threshold shift is the vacuum step of a blank, which is the same stack with a layer of HfO₂, less this stack's. The learned potential is poor for open 4f shells, so it melted Y in place of Gd, and only the DFT relaxation tells the two apart. There Gd is trivalent, with its 4f electrons held in the core, so their levels are left out of the gap. The learned potential is poor for open 4f shells, so it melted Y in place of Sm, and only the DFT relaxation tells the two apart. There Sm is trivalent, with its 4f electrons held in the core, so their levels are left out of the gap. Our DFT code has no PAW file of Eu, Gd or Yb with 4f in the core, so VASP calculated these cells. The undoped ones are our DFT code's. The blank's layer has as many cations as this one. What HSE06 adds to the blank is taken from a blank with eight. No cell was tested for whether bonds still join the silica to the hafnia.", "check_against_measurements": "At this dose the method failed its check. With La, Al and Y, mean shifts from the blank were 0.165 V off, where predicting no shift gives 0.166, though the three came out in the measured order. From the stack with no layer, which wasn't the check's zero, they were 0.05 V off. The measured values were interpolated or scaled from other doses, and the other elements and quantities are unchecked at this one. Measured with Gd alone, in other stacks: about −0.35 V from a cap of unknown dose, though +0.11 V without the gate's silicon overlayer (Caraveo-Frescas et al., Applied Physics Letters, 2012). No measured shift was compared for Sm.", "limits": "There is no silicon channel, gate metal or fixed charge, and the layer was put at the interface by hand. The potentials have no explicit long-range electrostatics. PET-MAD's energies favour large dipoles more than r²SCAN's do, so it probably exaggerates differences between layers. The slab's free faces can set its gap. The melt's height is fixed by an assumed volume for each oxide, which the added thickness mostly repeats.", "note": "This is one small glass. Its step scatters from glass to glass by 0.6 to 1.2 V, depending on the layer, so only the mean of many is a prediction. A state's shares are of its weight inside VASP's PAW spheres, and another division would give other shares.", "caution": "Some of these results are doubtful; see the notes after them.", "zero_of_the_shifts": "The blank only adds HfO₂ to HfO₂, which should shift nothing, yet its vacuum step lies 0.21 ± 0.05 V from that of the stack with no layer, for an unknown cause. So the zero of these shifts is unsure by about that much, and those from the blank were mostly more negative than the measured ones.", "threshold_shift_of_all_cells_V": {"mean": -0.301, "standard_error": 0.076, "cells": 128, "mean_from_the_stack_with_no_layer": -0.088}, "r2SCAN": {"vacuum_step_hafnia_less_silica_eV": -1.292, "slab_gap_eV": 3.967, "highest_filled_state_shares": {"Si": 0.0, "O": 0.95, "Hf": 0.0, "Gd": 0.0, "Sm": 0.04}, "lowest_empty_state_shares": {"Si": 0.0, "O": 0.19, "Hf": 0.79, "Gd": 0.01, "Sm": 0.0}, "threshold_shift_V": -0.31, "largest_force_left_eV_per_angstrom": 0.258, "dopants": {"Gd": {"effective_coordination_number": 4.8, "oxygen_bond_angstrom": 2.276, "share_of_its_oxygens_on_Si": 0.67, "share_of_its_oxygens_on_Hf": 0.33}, "Sm": {"effective_coordination_number": 4.74, "oxygen_bond_angstrom": 2.291, "share_of_its_oxygens_on_Si": 0.73, "share_of_its_oxygens_on_Hf": 0.45}}, "Si_O_Si_bridges": 40, "oxygens_on_one_Si": 16, "O_O_bonds": 0}, "structure_from_the_learned_potentials": {"cell_angstrom": [10.5, 10.5, 28.0], "elements": "Si Si O O Si O O Si O Si Si Si O O O O Si Si O O O O Si O O O O O Si O Si O O O O O Si O Si O Si O O O O O O O O O Si O Si Si Si Si O Si O O O O O Si Si O O O O O O Si O O O O O O Hf O O O O O Hf O O Hf O Hf O O Hf O O O Hf Hf O Hf Hf O O Hf O O O O Hf Hf O Hf Hf Hf O O O O Hf O O O O O O O Hf O Hf Hf O O Hf O O O O Hf Hf Hf O Hf O O O Gd O Gd O Sm O O O Sm", "tags": "1001111011100101110100101010010110101001110001111110100011100001001110101122122121122222211111211212222112122221212111122211111121222121212111221111111111", "positions_angstrom": [[3.932, 8.574, 15.935], [10.06, 7.42, 6.323], [2.42, 7.739, 7.461], [3.774, 8.071, 9.764], [8.804, 1.529, 11.726], [0.552, 3.514, 9.406], [6.055, 5.917, 9.776], [6.4, 3.985, 6.869], [5.907, 0.034, 10.796], [2.539, 1.849, 11.873], [4.22, 3.414, 15.848], [7.18, 6.887, 6.017], [9.618, 8.591, 7.375], [4.153, 1.698, 11.89], [2.889, 2.609, 8.386], [0.584, 9.516, 9.877], [0.481, 3.741, 10.986], [7.395, 4.991, 9.505], [6.654, 5.325, 5.927], [0.202, 5.279, 11.438], [2.307, 5.9, 5.666], [6.117, 7.909, 5.286], [5.442, 4.801, 10.837], [0.992, 3.598, 6.86], [4.171, 4.18, 10.048], [8.722, 7.001, 5.457], [9.563, 7.83, 11.177], [6.251, 1.048, 8.433], [8.091, 9.01, 7.74], [0.66, 2.472, 17.483], [3.432, 8.661, 8.312], [1.938, 1.054, 10.606], [0.923, 9.01, 12.462], [0.709, 1.144, 8.307], [8.013, 9.661, 14.291], [4.889, 4.062, 7.439], [9.339, 6.239, 11.296], [2.571, 5.163, 8.14], [4.986, 8.916, 5.911], [3.622, 9.647, 11.776], [1.559, 0.158, 9.284], [9.463, 0.04, 11.81], [0.806, 8.001, 5.419], [0.138, 6.085, 7.084], [6.625, 2.439, 6.288], [5.555, 10.446, 13.396], [8.025, 1.492, 10.31], [8.319, 5.922, 12.499], [9.927, 2.721, 11.662], [8.774, 5.706, 9.852], [3.993, 8.073, 11.396], [2.778, 10.134, 8.304], [10.35, 9.249, 11.311], [1.266, 2.675, 8.194], [3.678, 4.028, 8.506], [6.469, 0.862, 6.808], [2.951, 7.008, 11.977], [4.837, 0.191, 11.991], [3.072, 2.166, 16.189], [7.447, 4.266, 8.069], [7.717, 10.283, 6.752], [4.834, 8.659, 7.517], [3.55, 8.438, 5.224], [7.004, 0.396, 9.702], [1.484, 5.181, 6.914], [7.299, 7.582, 7.502], [1.991, 3.435, 11.642], [7.829, 9.561, 9.24], [7.841, 2.031, 12.972], [5.354, 0.035, 5.884], [5.174, 4.887, 12.414], [2.321, 7.546, 5.847], [0.01, 7.979, 18.889], [10.276, 7.854, 15.389], [3.728, 4.293, 22.724], [6.173, 7.788, 22.772], [6.812, 6.73, 15.793], [6.493, 6.036, 20.96], [7.61, 0.788, 21.24], [4.145, 7.253, 16.921], [3.772, 6.033, 20.764], [0.711, 10.371, 14.936], [2.604, 7.512, 19.097], [9.027, 9.535, 20.763], [7.611, 4.287, 21.246], [8.981, 7.788, 22.721], [3.727, 0.789, 22.715], [2.362, 7.785, 21.242], [6.168, 0.783, 22.765], [0.067, 5.488, 15.529], [5.908, 5.893, 18.181], [7.976, 9.039, 16.975], [8.996, 9.284, 18.741], [7.57, 7.852, 19.139], [8.975, 0.79, 22.716], [8.694, 1.294, 15.942], [1.354, 8.298, 14.177], [10.275, 6.036, 22.349], [1.44, 5.866, 16.996], [2.362, 4.287, 21.246], [5.026, 9.534, 22.344], [6.492, 2.538, 20.958], [1.247, 9.536, 20.962], [7.619, 5.107, 16.905], [6.906, 3.952, 10.757], [6.172, 4.283, 22.776], [0.588, 3.63, 14.939], [9.02, 2.541, 20.764], [5.024, 6.034, 22.352], [2.358, 0.788, 21.244], [3.771, 2.544, 20.765], [0.51, 6.183, 18.709], [7.613, 7.785, 21.245], [2.453, 2.661, 18.222], [1.243, 6.035, 20.955], [10.146, 10.425, 17.548], [5.136, 9.232, 18.431], [9.429, 5.724, 17.466], [9.133, 1.834, 17.811], [8.979, 4.293, 22.722], [3.775, 9.533, 20.759], [1.242, 2.536, 20.954], [2.601, 0.841, 19.054], [5.706, 2.916, 15.398], [4.062, 3.97, 17.432], [3.317, 8.149, 14.526], [1.299, 1.819, 15.169], [8.516, 4.708, 15.147], [10.274, 9.535, 22.351], [3.907, 5.867, 18.37], [0.923, 7.784, 22.772], [0.918, 0.788, 22.773], [5.024, 2.536, 22.35], [2.234, 4.505, 19.131], [0.922, 4.284, 22.772], [1.172, 6.261, 14.031], [3.731, 7.787, 22.714], [3.275, 9.43, 18.65], [10.273, 2.536, 22.348], [6.335, 7.931, 17.468], [3.594, 4.42, 14.814], [9.434, 9.708, 15.701], [6.498, 9.534, 20.952], [9.021, 6.038, 20.763], [2.021, 1.585, 13.366], [6.844, 1.012, 14.753], [7.897, 3.394, 17.848], [7.288, 4.253, 13.306], [8.092, 0.675, 19.065], [6.451, 8.212, 13.908], [5.463, 9.105, 15.746], [5.458, 7.832, 12.039], [2.922, 9.579, 16.687], [2.824, 5.199, 12.988]]}, "structure_after_r2SCAN": {"cell_angstrom": [10.5, 10.5, 28.0], "elements": "Si Si O O Si O O Si O Si Si Si O O O O Si Si O O O O Si O O O O O Si O Si O O O O O Si O Si O Si O O O O O O O O O Si O Si Si Si Si O Si O O O O O Si Si O O O O O O Si O O O O O O Hf O O O O O Hf O O Hf O Hf O O Hf O O O Hf Hf O Hf Hf O O Hf O O O O Hf Hf O Hf Hf Hf O O O O Hf O O O O O O O Hf O Hf Hf O O Hf O O O O Hf Hf Hf O Hf O O O Gd O Gd O Sm O O O Sm", "tags": "1001111011100101110100101010010110101001110001111110100011100001001110101122122121122222211111211212222112122221212111122211111121222121212111221111111111", "positions_angstrom": [[4.111, 7.658, 15.729], [10.06, 7.42, 6.323], [2.42, 7.739, 7.461], [3.796, 8.113, 9.752], [8.88, 1.444, 11.687], [0.582, 3.522, 9.411], [6.068, 5.888, 9.776], [6.4, 3.985, 6.869], [5.887, -0.014, 10.811], [2.545, 1.77, 11.857], [4.488, 2.971, 15.808], [7.18, 6.887, 6.017], [9.618, 8.591, 7.375], [4.161, 1.641, 11.863], [2.889, 2.609, 8.386], [0.663, 9.431, 9.92], [0.501, 3.713, 10.997], [7.415, 4.977, 9.503], [6.654, 5.325, 5.927], [0.165, 5.236, 11.433], [2.307, 5.9, 5.666], [6.117, 7.909, 5.286], [5.475, 4.762, 10.833], [0.992, 3.598, 6.86], [4.186, 4.156, 10.053], [8.722, 7.001, 5.457], [9.531, 7.81, 11.223], [6.251, 1.048, 8.433], [8.091, 9.01, 7.74], [0.988, 1.821, 17.376], [3.432, 8.661, 8.312], [1.951, 1.021, 10.57], [0.939, 8.77, 12.559], [0.709, 1.144, 8.307], [8.231, 9.416, 14.177], [4.889, 4.062, 7.439], [9.334, 6.211, 11.32], [2.571, 5.163, 8.14], [4.986, 8.916, 5.911], [3.635, 9.553, 11.888], [1.55, 0.127, 9.273], [9.624, 0.006, 11.808], [0.806, 8.001, 5.419], [0.138, 6.085, 7.084], [6.625, 2.439, 6.288], [5.58, 10.464, 13.446], [8.052, 1.399, 10.306], [8.295, 5.917, 12.546], [9.915, 2.7, 11.622], [8.767, 5.728, 9.862], [3.992, 8.01, 11.37], [2.778, 10.134, 8.304], [10.45, 9.154, 11.371], [1.266, 2.675, 8.194], [3.678, 4.028, 8.506], [6.469, 0.862, 6.808], [2.967, 6.874, 11.822], [4.843, 0.131, 12.044], [3.384, 1.649, 16.046], [7.447, 4.266, 8.069], [7.717, 10.283, 6.752], [4.834, 8.659, 7.517], [3.55, 8.438, 5.224], [6.972, 0.356, 9.708], [1.484, 5.181, 6.914], [7.299, 7.582, 7.502], [1.976, 3.347, 11.682], [7.799, 9.528, 9.238], [7.911, 1.875, 12.941], [5.354, 0.035, 5.884], [5.286, 4.874, 12.417], [2.321, 7.546, 5.847], [0.22, 7.288, 18.763], [10.424, 7.553, 15.415], [3.996, 3.547, 22.524], [6.441, 7.042, 22.572], [7.061, 5.984, 15.616], [6.761, 5.29, 20.76], [7.878, 0.042, 21.04], [4.385, 6.427, 16.774], [4.04, 5.287, 20.564], [0.918, 10.027, 14.958], [2.888, 6.826, 18.944], [9.295, 8.789, 20.563], [7.878, 3.541, 21.046], [9.249, 7.042, 22.521], [3.995, 0.043, 22.515], [2.63, 7.039, 21.042], [6.436, 0.037, 22.565], [0.132, 5.045, 15.444], [6.173, 5.21, 18.032], [8.137, 8.48, 16.784], [9.19, 8.575, 18.557], [7.778, 7.152, 18.934], [9.243, 0.044, 22.516], [8.968, 0.904, 16.032], [1.482, 7.98, 14.232], [10.543, 5.29, 22.149], [1.516, 5.32, 16.874], [2.63, 3.541, 21.046], [5.294, 8.788, 22.143], [6.76, 1.792, 20.758], [1.515, 8.79, 20.762], [7.742, 4.326, 16.819], [6.938, 3.908, 10.723], [6.44, 3.537, 22.575], [0.827, 3.278, 14.912], [9.288, 1.795, 20.564], [5.292, 5.288, 22.151], [2.626, 0.042, 21.044], [4.039, 1.798, 20.565], [0.606, 5.477, 18.58], [7.881, 7.039, 21.045], [2.785, 1.972, 18.12], [1.51, 5.289, 20.755], [10.353, 9.846, 17.545], [5.333, 8.533, 18.126], [9.507, 5.117, 17.362], [9.424, 1.236, 17.94], [9.247, 3.547, 22.521], [4.043, 8.787, 20.559], [1.509, 1.79, 20.754], [2.872, 0.105, 18.858], [6.089, 2.739, 15.479], [4.339, 3.336, 17.424], [3.372, 7.184, 14.394], [1.489, 1.467, 15.158], [8.737, 4.079, 15.067], [10.542, 8.789, 22.151], [4.179, 5.192, 18.339], [1.191, 7.038, 22.571], [1.186, 0.042, 22.573], [5.292, 1.79, 22.15], [2.475, 3.805, 18.97], [1.19, 3.538, 22.572], [1.067, 5.98, 13.934], [3.999, 7.041, 22.514], [3.489, 8.711, 18.411], [10.54, 1.79, 22.148], [6.584, 7.231, 17.211], [3.849, 3.962, 14.783], [9.609, 9.382, 15.646], [6.766, 8.788, 20.752], [9.289, 5.292, 20.563], [2.031, 1.328, 13.299], [7.117, 0.765, 14.704], [8.209, 2.814, 18.036], [7.309, 4.091, 13.372], [8.264, -0.043, 18.947], [6.866, 7.732, 13.61], [5.597, 8.232, 15.451], [5.492, 7.783, 11.932], [3.047, 8.674, 16.438], [2.968, 5.107, 13.085]]}, "notes_on_the_results": {"known_limit": "Where our DFT code holds a lanthanide's 4f shell in the core, it uses pslibrary's PAW files with an added f projector. That projector was set by agreement with VASP, so a repeat in VASP isn't wholly independent. "}, "run_times": ["melt and quench of 2 cells with the learned potential PET-MAD, 64 runs (154 atoms): 2,703 to 4,880 s each on 4 vCPUs (AMD EPYC).", "r²SCAN relaxation in VASP, 128 runs (154 atoms): 825 to 3,685 s each on 16 vCPUs (AMD EPYC, Intel Xeon).", "HSE06 single point in VASP, 4 runs (154 atoms): 1,452 to 1,565 s each on 16 vCPUs (AMD EPYC)."]}